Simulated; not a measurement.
{"formula": "Ca2MgPd4Ga3", "space_group": "P-4m2", "property": "electric field gradients and quadrupole couplings", "method": {"name": "r²SCAN", "program": "our DFT code", "known_error": "In our tests on 74 crystals, 83 quadrupole couplings of various elements lay typically 10% from the measured ones, and within 25% four times in five, though small ones can be far off."}, "notes": ["The gradients are for atoms at rest. Vzz is the tensor's principal value of largest size. A coupling is the size of eQVzz/h, for the isotope's tabulated quadrupole moment Q (Stone, IAEA, INDC(NDS)-0833, 2021). A site's number counts its element's sites in the structure's order."], "caution": "Some of these results are doubtful; see the notes after them.", "values": {"sites": {"Ca": {"Vzz_1e21_V_per_m2": 1.13, "asymmetry": 0.1, "isotope": "43Ca", "quadrupole_coupling_size_MHz": 1.11, "highest_NQR_line_MHz": 0.239}, "Mg": {"Vzz_1e21_V_per_m2": null}, "Pd1": {"Vzz_1e21_V_per_m2": 3.26, "asymmetry": 0.0, "isotope": "105Pd", "quadrupole_coupling_size_MHz": 52.1, "highest_NQR_line_MHz": 15.6}, "Pd2": {"Vzz_1e21_V_per_m2": 3.3, "asymmetry": 0.0, "isotope": "105Pd", "quadrupole_coupling_size_MHz": 52.7, "highest_NQR_line_MHz": 15.8}, "Pd3": {"Vzz_1e21_V_per_m2": 7.88, "asymmetry": 0.53, "isotope": "105Pd", "quadrupole_coupling_size_MHz": 126, "highest_NQR_line_MHz": 36.0}, "Ga1": {"Vzz_1e21_V_per_m2": -2.71, "asymmetry": 0.0, "Vzz_axis": "along c", "isotope": "69Ga", "quadrupole_coupling_size_MHz": 11.2, "highest_NQR_line_MHz": 5.59}, "Ga2": {"Vzz_1e21_V_per_m2": -5.49, "asymmetry": 0.0, "Vzz_axis": "along c (towards a neighbouring Pd)", "isotope": "69Ga", "quadrupole_coupling_size_MHz": 22.7, "highest_NQR_line_MHz": 11.4}}}, "structure": {"cell": {"a": 4.123, "c": 11.171}, "sites": [["Ca", "2g", 0, 0.5, 0.2541], ["Mg", "1a", 0, 0, 0], ["Pd", "1c", 0.5, 0.5, 0.5], ["Pd", "1d", 0, 0, 0.5], ["Pd", "2g", 0, 0.5, 0.8538], ["Ga", "1b", 0.5, 0.5, 0], ["Ga", "2g", 0, 0.5, 0.6297]], "relaxed_in": "r²SCAN", "starting_structure": "a calculated one from the Alexandria database"}, "ground_state": {"method": "r²SCAN", "program": "our DFT code", "energy_above_hull_meV_per_atom": 16, "magnetic_order": "none"}, "notes_on_the_results": {"notes": ["In 10²¹ V/m², Vzz comes out as +0.09 (asymmetry 0.00) at Mg. That isn't given as a value, since it changes much with the k-points.", "By Löwdin's projections, Ga1's p orbital along the axis of Vzz holds 0.91 electrons, and the two across it 0.87 each on average; Ga2's p orbital along the axis of Vzz holds 0.86 electrons, and the two across it 0.75 each on average. These counts move charge from anions to cations, so they compare only between sites with like neighbours, and to about 0.03 electron. In our tests an imbalance of under 0.2 electron followed the gradient poorly.", "The gradient at Pd1, Pd2 and Pd3 is what is left of large parts that cancel. In our repeats of gradients over 0.3 × 10²¹ V/m² that passed our other checks, our DFT code's and VASP's sizes differed by over a quarter at 3 of 36 sites of Pd and 12 of 55 of Pt.", "At Ca, Pd1, Pd2 and Pd3, a coarser mesh of k-points may change the gradient by up to a quarter, or by 0.04 × 10²¹ V/m² where it is small."]}, "run_times": {"this_property": ["Our DFT code, r²SCAN single point with electric field gradients (10 atoms, 1,960 k-points): 24 s on 16 vCPUs (AMD EPYC).", "Our DFT code, r²SCAN single point with electric field gradients (10 atoms, 968 k-points): 42 s on 4 vCPUs (AMD EPYC).", "Our DFT code, r²SCAN single point (10 atoms, 432 k-points): 28 s on 4 vCPUs (AMD EPYC).", "Together these used 11 vCPU-minutes."]}}